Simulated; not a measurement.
{"formula": "Sr3InRhO6", "space_group": "R-3c", "property": "large polarons", "method": {"name": "r²SCAN, by Fröhlich's model and Feynman's solution of it, from the band masses, the Born charges and the vibrations at Γ", "program": "dft", "known_error": "In our tests on six simple semiconductors and halides, the electrons' coupling lay within 20% of the value that follows from measurements in five (listed by Devreese, arXiv:cond-mat/0004497) and was half of it in CuCl (whose measured phonon we took from memory), and holes, edges of d or f bands and compounds of Pb, Bi or Po weren't tested."}, "notes": ["Spin–orbit coupling is left out. Where an edge is made of the levels of In, other than s levels, it can change that carrier's mass severalfold, and the other values change with the mass.", "Masses are in electron masses, at the polar phonons' energy from each band edge, and α is the Fröhlich coupling. The model leaves out short-range forces, which can trap a carrier whatever its α.", "Here k is in the reciprocal vectors of the cell that is given.", "The remaining notes are on the crystal's structure and ground state.", "The gap of an oxide of Zn, Cd, In or tetravalent Sn in r²SCAN is often half the real one."], "values": {"electron_frohlich_coupling": 1.6, "electron_polaron_binding_meV": 84, "electron_polaron_mass_m_e": 0.61, "hole_frohlich_coupling": 4.21, "hole_polaron_binding_meV": 229, "hole_polaron_mass_m_e": null, "mean_longitudinal_polar_phonon_meV": 51}, "structure": {"cell": {"a": 9.631, "c": 11.425}, "sites": [["Sr", "18e", 0.3694, 0, 0.25], ["In", "6a", 0, 0, 0.25], ["Rh", "6b", 0, 0, 0], ["O", "36f", 0.0206, 0.1748, 0.385]], "relaxed_in": "r²SCAN", "starting_structure": "a calculated one from the Materials Project"}, "ground_state": {"method": "r²SCAN", "program": "dft", "energy_above_hull_meV_per_atom": 0, "magnetic_order": "none"}, "notes_on_the_results": {"notes": ["ε∞ is 4.52 and ε₀ is 12.7, and 1/ε∞ − 1/ε₀, as a mean over directions, is 0.143. The longitudinal polar modes that screen most lie between 28 and 74 meV.", "Electrons, at Γ: the conductivity mass is 0.46, and α uses ⟨√m⟩² = 0.45. Summed over the polar modes, α is 1.60, and with a mean phonon of 51 meV the length √(ħ/2mω) is 12.9 Å. The polaron is bound by 83.8 meV, and its mass is 0.61.", "Holes, at the zone-boundary point k = (0.5, 0.5, 0): the conductivity mass is 3.1, and α uses ⟨√m⟩² = 3.0. Summed over the polar modes, α is 4.21, and with a mean phonon of 51 meV the length √(ħ/2mω) is 5.0 Å. The polaron is bound by 229 meV, and its mass is 10. With the band's anisotropy, the coupling adds to the polaron's mass, to first order, as α = 4.97 would in a round band. By direction and band, the masses run from about 1.2 to 7.4 or more, so one mass stands for them only roughly. So heavy a carrier, with so short a length, may really be a small polaron, which this model doesn't describe. The band is no ellipsoid, and by a rough estimate its warping could change the polaron's mass by over a fifth. So the polaron's mass counts as no value.", "Each band within 0.12 eV of an edge is calculated out to 0.4 Å⁻¹ from it, and interpolated smoothly between the calculated directions. The conductivity mass is from the carriers' mean squared speed in those bands, by Boltzmann's weights. Their kT is set to two fifths of the phonons' energy, so that a parabolic band's current would be carried at that energy.", "For the coupling and the range of masses, a band is taken as a parabola in each direction, which understates α and the polaron's mass where it flattens further out. Where it doesn't reach the phonons' energy, the parabola is fitted where it comes nearest to that, and is rough. In the coupling, a split-off band counts by its Boltzmann factor at 300 K, or is left out if it's over 0.04 eV away and flat in some direction. A polaron's mass is the conductivity mass times the factor that Feynman's whole solution gives for the ellipsoid that best fits its band."]}, "run_times": {"this_property": ["r²SCAN DFPT Γ-point phonons, permittivity and Born charges with their ground state (22 atoms, 54 k-points, 54-point k-mesh for the density and further k-points of its own for the field's response): 60 s on 16 vCPUs (AMD EPYC).", "r²SCAN single point with band energies, 2 runs (22 atoms, 32 k-points): 11 s (bands at 56 k-points) and 20 s (bands at 105 k-points) on 16 vCPUs (AMD EPYC).", "Together these used 24 vCPU-minutes."]}}